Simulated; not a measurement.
{"fragment": "SiCl2I", "formula": "SiCl2I", "face": "NiSi(010)", "about": "Part of a network of reactions for the thermal atomic layer deposition of NiSi on itself. The slab was cut from the crystal at rev-vdW-DF2's lattice (a = 5.156, b = 3.364, c = 5.600 Å), and is 6.7 Å thick, with its lowest 40% of atoms held and Ni and Si outermost. In rev-vdW-DF2 its surface energy is 16% above that of the lowest face that was tried, (111), at chemical potentials midway between those of the film's equilibria with its two neighbouring solids. In rev-vdW-DF2's tests of this slab with Cl, CO and an adatom, a finer k-mesh than the energies' moved an energy of adsorption by up to 0.01 eV (0.9%), a wider cell (where the site was the same) by 0.05 eV (3.9%), and more held layers by 0.03 eV (2.3%), where the percentages are of those energies' mean size. Large adsorbates in the wide cell also shift the top atoms sideways, by up to 0.5 Å, which those tests don't cover. ", "method": "Plane-wave PAW DFT. rev-vdW-DF2 made the structures and vibrations, from starts that learned potentials proposed, and r²SCAN+rVV10, optB88-vdW and RPBE are single points on those structures. optB88-vdW is close kin to rev-vdW-DF2, so their agreement shows little, and RPBE has no dispersion, so it binds large fragments too weakly. A star marks what is adsorbed. Each fragment is alone in its cell on a clean face, where a film that grows is crowded and rough. Energies are electronic, with no zero-point energy unless they say so. The slab is Ni40Si40, with its lowest 32 atoms held, in a cell of 1.16 nm² by 22.5 Å, with a dipole correction. Its k-mesh is 2×2 shifted for structures and 3×3 shifted for energies, which are extrapolated from a Gaussian smearing of 0.2 eV. Each energy had a search for lower electronic states. rev-vdW-DF2's also tested for a magnet, and the other methods have spin only where it found one. Free molecules and solids were relaxed in rev-vdW-DF2 too, in cells and meshes of their own, and each method has one cutoff for them and the slab. Atoms count as bonded within 1.22 times the sum of their covalent radii plus 0.1 Å, and hollows of different stacking aren't told apart. Wavenumbers are with the slab held still, so by the reduced mass the stretch of a bond to one of its atoms is too low, by up to about half where that atom is much the lighter.", "search": "The learned potential PET-MAD relaxed 112 starts, which were made by docking it at random sites. It then tried 64 changes to the lowest. Another learned potential relaxed 144 more starts. DFT relaxed 5 of the proposed structures.", "known_errors": ["Against 9 binding energies of H, O and small molecules on Ru, Rh and Ir, derived from measurements, the mean absolute error was 0.33 eV (29% of the mean size) in rev-vdW-DF2, 0.49 (43%) in r²SCAN+rVV10, 0.33 (29%) in optB88-vdW and 0.29 (25%) in RPBE. In rev-vdW-DF2, all of them were too strong. RPBE's error is mostly that of NH₃ and two alkanes, which it binds too weakly or not at all. In rev-vdW-DF2, 7 differences between them of over 0.2 eV (0.61 on average) were 25% off, and 100% had the right sign. So rev-vdW-DF2 missed our pass mark (0.2 eV and 25%, with differences under 50% off and 85% right in sign). Trends between faces are barely tested. No measured case had a halogen, a precursor or a large ligand, or was on Mo or a compound.", "A random 75 early fragments were searched again, about three times as hard and from another seed. In rev-vdW-DF2 that found a state over 0.1 eV lower (3% of a mean formation energy) in 6 of them, by at most 0.8 eV. The larger ones among them had had about 50 to 65 starts on PET-MAD, where later ones have 112."], "first_starts_that_became_something_else_on_PET-MAD": {"SiCl2* + I*": 31, "SiCl* + Cl* + I*": 9, "SiClI* + Cl*": 3}, "formation_energy_eV": {"reaction": "2 HCl(g) + SiH4(g) + HI(g) → SiCl2I* + 3.5 H2(g)", "rev-vdW-DF2": -3.62, "r²SCAN+rVV10": -3.86, "optB88-vdW": -3.72, "RPBE": -2.37, "range": "1.49 eV, 44% of their mean size (0.24 eV without RPBE)", "signs": "agree"}, "in_rev-vdW-DF2": {"bonded": "Si to 1 Si; I to 1 Ni", "bonds_to_the_slab_Å": {"Si2–Si(s)": [2.34], "I4–Ni(s)": [2.68]}, "own_bonds_Å": {"Cl1–Si2": 2.08, "Si2–Cl3": 2.07, "Si2–I4": 2.55}, "bader_charge_e": -0.31, "bader_charges_e": {"Cl1": -0.73, "Si2": 1.47, "Cl3": -0.73, "I4": -0.33}, "work_function_eV": {"clean": 5.01, "with_it": 4.94}, "d_band_centre_of_the_bonded_atoms_when_clean_eV": -1.77, "largest_move_of_a_slab_atom_Å": 0.22, "wavenumbers_cm-1": "24 29 43 75 85 99 121 126 217 342 484 524", "poses_and_their_eV_above_it_on_the_structures_mesh": [["Si to 1 Si; I to 1 Ni", 0.0], ["Si to 1 Ni; I to 1 Si", 0.07], ["Si to 1 Si; I to 1 Ni", 0.07]], "structure_Å": "Cl1 0.00 0.00 2.83; Si2 0.45 1.94 2.23; Cl3 -0.47 3.22 3.56; I4 2.96 2.16 2.65; Si(s) -0.18 2.35 0.01; Ni(s) 3.49 1.51 0.10"}, "run_times": ["a search for a fragment's poses with the learned potential PET-MAD (84 atoms): 661 s on 16 vCPUs (Intel Xeon).", "relaxations with a learned potential, and not DFT (84 atoms): 13 s on one shared H100.", "rev-vdW-DF2 relaxation of a slab, 6 runs (80 to 84 atoms): 40 to 143 s each on 16 vCPUs (AMD EPYC, Intel Xeon).", "rev-vdW-DF2 single point on a slab, with a search for lower electronic states, 4 runs (80 to 84 atoms): 25 to 875 s each on 16 vCPUs (AMD EPYC, Intel Xeon).", "r²SCAN+rVV10 single point on a slab, with a search for lower electronic states, 2 runs (80 to 84 atoms): 209 to 243 s each on 16 vCPUs (Intel Xeon).", "optB88-vdW single point on a slab, with a search for lower electronic states, 2 runs (80 to 84 atoms): 48 to 51 s each on 16 vCPUs (AMD EPYC, Intel Xeon).", "RPBE single point on a slab, with a search for lower electronic states, 2 runs (80 to 84 atoms): 28 to 32 s each on 16 vCPUs (AMD EPYC).", "rev-vdW-DF2 force constants of an adsorbate by finite differences in the DFT code (84 atoms): 306 s on 16 vCPUs (AMD EPYC)."]}